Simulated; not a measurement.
{"formula": "K2ZnCr4O14·2H2O", "space_group": "P-1", "property": "orbital make-up of the electronic states", "method": {"name": "r²SCAN, with Löwdin's projections of the states", "program": "our DFT code", "known_error": "In our tests on 61 crystals, our DFT code and VASP agreed within 0.05 eV on a centre and 1 point on a share nine times in ten, but another choice of orbitals often changes a share by 10 to 60% of itself, and typically moves a centre by 0.1 eV, or by 0.3 for an early metal's d and 0.7 for a metal's p."}, "notes": ["Our DFT code projects the states on free atoms' orbitals, made orthogonal by Löwdin's method, and our own script averages over energy, so counts and shares are approximate.", "A shell's centre is the mean energy of the middle 80% of its filled states, over all its element's atoms, and its marks are the means around their 10% and 90% points. Its count includes its share of the bonds, so a formally empty shell has one too.", "What a shell has below the lowest energy that is counted, as in the 2s bands of N, O and F, is left out, so its count can be short.", "In our tests against measurement (in arXiv:1505.05245 and arXiv:2007.11150), r²SCAN put the d states of Zn and Cd 1.6 to 3.2 eV too high.", "Energies are from the valence-band top, and states are counted down to −12 eV, or −17 for K 3p and Zn 3d. A shell may have gaps between its marks, so its centre is a mean and needn't be a level. Weight in a distant band can pull a mark far out, and the centre too.", "The shares of the highest filled and the lowest empty state are means over any states that are degenerate with them. Those within 0.3 eV can differ, since a flatter band nearby can outweigh that state.", "The rest of the states lies in shells that aren't named, such as most elements' outer s, or in no orbital, as between the atoms. Most metals' empty p shells aren't projected on, so their neighbours' counts and shares take in part of that weight.", "The remaining notes are on the crystal's structure and ground state.", "In a chromate or an alkali metal's vanadate, the gap in r²SCAN can be too wide, as four were by 15 to 23% in our tests."], "structure": {"cell": {"a": 6.731, "b": 7.709, "c": 7.868, "alpha": 88.41, "beta": 80.95, "gamma": 64.11}, "sites": [["K", "2i", 0.2953, 0.2568, 0.3266], ["Zn", "1a", 0, 0, 0], ["Cr", "2i", 0.2552, 0.7972, 0.3388], ["Cr", "2i", 0.2776, 0.4964, 0.8408], ["O", "2i", 0.0291, 0.788, 0.4264], ["O", "2i", 0.151, 0.478, 0.6924], ["O", "2i", 0.166, 0.7132, 0.9259], ["O", "2i", 0.2045, 0.9516, 0.1863], ["O", "2i", 0.2426, 0.0475, 0.8323], ["O", "2i", 0.2815, 0.3407, 0.9831], ["O", "2i", 0.37, 0.8565, 0.4748], ["O", "2i", 0.4418, 0.5628, 0.2516], ["H", "2i", 0.1813, 0.0995, 0.7276], ["H", "2i", 0.2595, 0.1525, 0.8872]], "relaxed_in": "r²SCAN", "starting_structure": "a measured one from the Crystallography Open Database"}, "values": {"filled_shells": {"K 3p": {"electrons_per_atom": 6.0, "centre_eV": -10.54, "lower_mark_eV": -10.6, "upper_mark_eV": -10.5}, "Zn 3d": {"electrons_per_atom": 9.9, "centre_eV": -3.64, "lower_mark_eV": -4.9, "upper_mark_eV": -1.4}, "Cr 3d": {"electrons_per_atom": 3.9, "centre_eV": -3.51, "lower_mark_eV": -4.5, "upper_mark_eV": -2.3}, "O 2p": {"electrons_per_atom": 4.7, "centre_eV": -2.19, "lower_mark_eV": -4.7, "upper_mark_eV": -0.4}, "H 1s": {"electrons_per_atom": 0.3, "centre_eV": -6.58, "lower_mark_eV": -7.1, "upper_mark_eV": -3.6}}, "shares_within_0.3_eV_of_the_valence_band_top_percent": {"O 2p": 93, "Zn 3d": 5, "Cr 3d": 1, "the rest": 1}, "shares_within_0.3_eV_of_the_conduction_band_bottom_percent": {"Cr 3d": 55, "O 2p": 39, "the rest": 5}, "shares_of_the_highest_filled_state_percent": {"O 2p": 94, "Zn 3d": 5, "the rest": 1}, "shares_of_the_lowest_empty_state_percent": {"Cr 3d": 56, "O 2p": 36, "H 1s": 1, "the rest": 7}}, "ground_state": {"method": "r²SCAN", "program": "our DFT code", "energy_above_hull_meV_per_atom": 0, "magnetic_order": "none"}, "notes_on_the_results": {"notes": ["The highest energy at which K 3p holds most of the states is −10.48 eV, and the next band begins 3.40 eV above that."]}, "run_times": {"this_property": ["Our DFT code, r²SCAN single point with density of states (27 atoms, 4×4×4 k-mesh, 504-point k-mesh for the density of states): 70 s on 16 vCPUs (AMD EPYC)."]}}